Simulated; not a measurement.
{"formula": "MgNiP2O7", "space_group": "C2", "property": "dielectric response", "method": {"name": "PBEsol+U (U = 6.2 eV on Ni) perturbation theory, at 0 K, in its magnetic order", "program": "dft", "known_error": "In our tests of PBEsol on magnetic insulators, nearly all with a U, the electronic permittivity was typically 17% above the measured one (17 crystals, whose mean errors ran from 5 to 40%), and the static one typically 15% off, mostly too high, and at worst by about 43% (19, many measured at room temperature)."}, "notes": ["The indices and the reflectance, at normal incidence, hold well below the gap and above the vibrations, and the polarisability is by Clausius and Mossotti's relation. A single permittivity is a mean over directions, and the single index and the reflectance follow from the mean electronic permittivity. The principal indices are listed lowest first, and the birefringence is their spread.", "Tensors have x along a and y in the plane of a and b, and a Born tensor is that of the atom at its site's listed position, with a row for each direction of the field. An element's sites are numbered in the structure's order.", "The listed frequencies are harmonic, at Γ and transverse, with each degenerate set given once. Stability away from Γ wasn't calculated.", "The static permittivity is for a cell that keeps its shape, so it leaves out any part from a piezoelectric strain.", "The remaining notes are on the crystal's structure and ground state.", "In our tests on oxides of divalent Mn or Ni, the gap in r²SCAN with a U was mostly too narrow, by up to 1.8 eV.", "r²SCAN+U can choose the wrong magnetic order, or give one to a crystal that really has none."], "structure": {"cell": {"a": 6.447, "b": 8.27, "c": 4.492, "beta": 103.3}, "sites": [["Mg", "2a", 0, 0, 0], ["Ni", "2a", 0, 0.3738, 0], ["P", "4c", 0.2197, 0.692, 0.4071], ["O", "2b", 0, 0.709, 0.5], ["O", "4c", 0.12, 0.1868, 0.2853], ["O", "4c", 0.2217, 0.5372, 0.2256], ["O", "4c", 0.2332, 0.8433, 0.2179]], "relaxed_in": "r²SCAN+U (U = 2.4 eV on Ni)", "starting_structure": "a calculated one from the Materials Project"}, "values": {"static_permittivity": 8.89, "electronic_permittivity": 3.1, "ionic_permittivity": 5.78, "refractive_index": 1.76, "principal_refractive_indices": [1.751, 1.755, 1.779], "birefringence": 0.028, "reflectance_below_the_gap": 0.076, "electronic_polarisability_Å3_per_formula_unit": 11.5, "static_permittivity_tensor": [[11.1, 0, -2.54], [0, 6.92, 0], [-2.54, 0, 8.61]], "electronic_permittivity_tensor": [[3.17, 0, -0.01], [0, 3.07, 0], [-0.01, 0, 3.08]], "born_charges_e": [{"site": "Mg", "mean": 2.26, "tensor": [[2.26, 0, 0.03], [0, 2.31, 0], [0.03, 0, 2.2]]}, {"site": "Ni", "mean": 2.31, "tensor": [[2.31, 0, 0.05], [0, 2.35, 0], [0.05, 0, 2.27]]}, {"site": "P", "mean": 3.89, "tensor": [[4.34, 0.08, -0.13], [0.01, 3.56, 0.2], [-0.17, -0.05, 3.78]]}, {"site": "O1", "mean": -2.05, "tensor": [[-3.99, 0, 0.85], [0, -0.95, 0], [0.82, 0, -1.2]]}, {"site": "O2", "mean": -1.76, "tensor": [[-1.63, 0.04, -0.61], [0.09, -1.36, 0.2], [-0.51, 0.08, -2.28]]}, {"site": "O3", "mean": -1.7, "tensor": [[-1.4, -0.14, -0.02], [-0.08, -2.14, -0.71], [0.01, -0.72, -1.56]]}, {"site": "O4", "mean": -1.69, "tensor": [[-1.6, -0.25, 0.29], [-0.09, -1.91, 0.55], [0.22, 0.64, -1.57]]}], "infrared_active_frequencies_cm-1": [103, 125, 162, 185, 201, 217, 220, 229, 306, 307, 371, 372, 387, 391, 406, 415, 477, 500, 506, 516, 551, 557, 701, 919, 1011, 1051, 1054, 1074, 1089, 1110], "permittivity_that_each_adds": [0.35, 0.41, 0.64, 1.22, 0.03, 0.08, 0.12, 0.07, 0.69, 0.08, 0.26, 0.04, 0.0, 0.05, 0.2, 0.05, 0.02, 0.43, 0.17, 0.0, 0.03, 0.1, 0.0, 0.14, 0.03, 0.25, 0.19, 0.01, 0.04, 0.08], "other_optical_frequencies_cm-1": [], "highest_polar_longitudinal_frequency_cm-1": 1203}, "ground_state": {"method": "r²SCAN+U", "program": "dft", "energy_above_hull_meV_per_atom": 7, "magnetic_order": "antiferromagnetic"}, "notes_on_the_results": {"notes": ["Perturbation theory here doesn't take r²SCAN+U with spin, so the crystal was relaxed again in PBEsol+U, with a U of 6.2 eV on Ni. These results are for that crystal, and the structure that is given is the one from which it began. The new cell is 0.3% larger, and its gap on the k-mesh is 4.19 eV.", "Of the 5.78 that the ions add to the mean permittivity, 1.22 comes from the vibration at 185 cm⁻¹ (kinetic energy 56% Ni and 29% O), 0.69 from that at 306 cm⁻¹ (43% O, 24% Mg, 22% Ni and 10% P) and 0.64 from that at 162 cm⁻¹ (60% Mg, 22% Ni and 16% O). The lowest vibration that adds 0.1 or more is at 103 cm⁻¹ (88% O), and adds 0.35. The polar vibrations' mean frequency, weighted by what each adds and taken over inverse squares, is 202 cm⁻¹.", "The lowest optical vibration's kinetic energy is 88% O, and the highest one's 81% O and 19% P."]}, "run_times": {"this_property": ["PBEsol+U single point (22 atoms, 45 k-points, spin-polarised): 20 s on 4 vCPUs (AMD EPYC).", "PBEsol+U single point (22 atoms, 192 k-points, spin-polarised): 58 s on 16 vCPUs (Intel Xeon).", "PBEsol+U relaxation (22 atoms, 45 k-points, spin-polarised, 10 steps): 38 s on 16 vCPUs (AMD EPYC).", "PBEsol+U single point with band energies, 2 runs (22 atoms, 192 k-points, spin-polarised): 34 s (bands at 28 k-points) and 72 s (bands at 90 k-points) on 16 vCPUs (AMD EPYC).", "PBEsol+U DFPT Γ-point phonons, permittivity and Born charges with their ground state (22 atoms, 45 k-points, spin-polarised): 34 min on 16 vCPUs (AMD EPYC).", "Together these used 10 vCPU-hours."]}}